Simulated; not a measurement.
{"formula": "C24H28I2N4Pd", "space_group": "P-1", "property": "relaxed structure and formation energy", "method": {"name": "r²SCAN+rVV10", "program": "dft", "known_error": "On molecular and organic crystals with hydrogen in our tests, none with a Hubbard U, it put 14 formation energies 0.1 eV per atom below their measured enthalpies, and made volumes 5% too small, on average. Its competing phases and elements may have used any of our builds. Put on one zero, their energies agreed within 0.13 meV per atom in nine of ten, but about one magnetic run in fifty ended in another state."}, "notes": ["The values with spin–orbit coupling rest on a further run, with no atom moved. All the others leave it out.", "The hull is built from a list of measured and predicted phases of these elements, in the same method. Most of those were relaxed by a learned potential and then loosely by DFT, which in a few left the potential's cell as it was.", "In our tests the cohesive energies of 22 transition metals missed by 0.4 eV per atom on average, and a compound carries its elements' errors in proportion.", "The formation energy leaves out zero-point energy, which matters with so much hydrogen.", "The cohesive energy is relative to free atoms, and not to free molecules.", "An organic compound can lie far above the hull and still keep, since its bonds change only over high barriers.", "The groups are judged by their atoms' distances, and leave out bonds to metals.", "A label such as N1 counts that element's sites, in the structure's order.", "Our list of phases has no other structure of this formula, so none was compared.", "In a crystal of molecules, the gap in r²SCAN+rVV10 was typically 35 to 45% narrower than by G₀W₀ in our tests.", "With spin–orbit coupling a gap in r²SCAN+rVV10 is usually too narrow, so it needn't be nearer the real one than the gap without."], "values": {"formation_energy_eV_per_atom": -0.061, "energy_above_hull_meV_per_atom": 166, "cohesive_energy_eV_per_atom": 4.76, "band_gap_eV": 2.65, "gap_is_direct": false, "least_direct_gap_eV": 2.67, "density_g_per_cm3": 1.94, "volume_Å3_per_atom": 10.62, "magnetic_order": "none", "formation_energy_with_spin_orbit_eV_per_atom": -0.061, "band_gap_with_spin_orbit_eV": 2.55, "least_direct_gap_with_spin_orbit_eV": 2.56, "covalent_groups_of_non_metals_per_formula_unit": {"C12H14N2": 2}, "dimensions_of_bonding": 0, "is_polar": false, "nearest_neighbours_Å": {"H–C": 1.08, "C–C": 1.35, "N–C": 1.35, "Pd–C": 2.01, "Pd–I": 2.64}, "neighbours": {"N1 and N2": "3 C at 1.35 to 1.47 Å", "H1, H2, H3, H4, H5, H6, H7, H8, H9, H10, H11, H12, H13 and H14": "1 C at 1.08 to 1.09 Å", "Pd": "2 C at 2.01 Å (180° apart) and 2 I at 2.64 Å [PdC₂I₂ square]", "C1, C3, C6, C9 and C11": "1 H at 1.08 to 1.09 Å and 2 C at 1.39 Å (C–C–C 119 to 120°)", "C2": "2 C at 1.39 Å and 1 N at 1.42 Å", "C4": "2 N at 1.35 and 1.36 Å (105° apart) and 1 Pd at 2.01 Å", "C5 and C8": "1 H at 1.08 Å, 1 C at 1.35 Å and 1 N at 1.38 to 1.39 Å (C–C–N 107°)", "C7 and C12": "3 H at 1.09 Å and 1 C at 1.52 Å", "C10": "1 H at 1.09 Å, 1 N at 1.47 Å and 2 C at 1.52 Å", "I": "1 Pd at 2.64 Å"}, "lowest_mixture_of_other_formulas": [{"formula": "C", "share_of_atoms": 0.347}, {"formula": "CH4", "space_group": "I-43m", "share_of_atoms": 0.297, "formation_energy_eV_per_atom": -0.258, "structure_is_from": "the Materials Project"}, {"formula": "NH4I", "space_group": "P4/nmm", "share_of_atoms": 0.203, "formation_energy_eV_per_atom": -0.499, "structure_is_from": "the Materials Project"}, {"formula": "NH3", "space_group": "P2_13", "share_of_atoms": 0.136, "formation_energy_eV_per_atom": -0.365, "structure_is_from": "the Materials Project"}, {"formula": "Pd", "share_of_atoms": 0.017}], "energy_above_that_mixture_meV_per_atom": 166}, "structure": {"cell": {"a": 8.325, "b": 8.646, "c": 10.253, "alpha": 105.23, "beta": 91.63, "gamma": 116.7}, "sites": [["N", "2i", 0.0732, 0.3205, 0.8933], ["N", "2i", 0.2092, 0.4079, 0.1003], ["H", "2i", 0.0415, 0.8362, 0.5745], ["H", "2i", 0.0773, 0.4717, 0.3361], ["H", "2i", 0.1598, 0.3502, 0.652], ["H", "2i", 0.1777, 0.5867, 0.8646], ["H", "2i", 0.1935, 0.2603, 0.2297], ["H", "2i", 0.265, 0.9506, 0.1491], ["H", "2i", 0.2663, 0.5096, 0.4474], ["H", "2i", 0.2931, 0.6624, 0.354], ["H", "2i", 0.3591, 0.6968, 0.1265], ["H", "2i", 0.3518, 0.0775, 0.5884], ["H", "2i", 0.4653, 0.1364, 0.3746], ["H", "2i", 0.4463, 0.4039, 0.7561], ["H", "2i", 0.4814, 0.5435, 0.649], ["H", "2i", 0.4994, 0.3648, 0.1711], ["Pd", "1a", 0, 0, 0], ["C", "2i", 0.0226, 0.2439, 0.6452], ["C", "2i", 0.0408, 0.7901, 0.236], ["C", "2i", 0.0901, 0.8603, 0.4811], ["C", "2i", 0.0936, 0.2579, 0.9979], ["C", "2i", 0.1781, 0.5082, 0.9306], ["C", "2i", 0.216, 0.9279, 0.2427], ["C", "2i", 0.224, 0.519, 0.3492], ["C", "2i", 0.2642, 0.5627, 0.0607], ["C", "2i", 0.2652, 0.998, 0.489], ["C", "2i", 0.2713, 0.4032, 0.2342], ["C", "2i", 0.3276, 0.0316, 0.3698], ["C", "2i", 0.4734, 0.4585, 0.2507], ["I", "2i", 0.2614, 0.9818, 0.8669]], "relaxed_in": "r²SCAN+rVV10", "before_relaxation": {"source": "a measured one from the Crystallography Open Database", "space_group": "P-1", "cell": {"a": 8.657, "b": 8.707, "c": 10.322, "alpha": 102.88, "beta": 92.34, "gamma": 118.38}, "sites": [["N", "2i", 0.07, 0.3226, 0.8922], ["N", "2i", 0.2098, 0.4094, 0.0936], ["H", "2i", 0.0505, 0.835, 0.5573], ["H", "2i", 0.1081, 0.4696, 0.331], ["H", "2i", 0.1397, 0.3374, 0.6517], ["H", "2i", 0.1783, 0.5879, 0.8696], ["H", "2i", 0.2127, 0.276, 0.23], ["H", "2i", 0.2598, 0.9391, 0.1565], ["H", "2i", 0.2816, 0.5119, 0.4269], ["H", "2i", 0.296, 0.6442, 0.3367], ["H", "2i", 0.3405, 0.6845, 0.1031], ["H", "2i", 0.343, 0.0648, 0.5657], ["H", "2i", 0.4342, 0.1244, 0.362], ["H", "2i", 0.4672, 0.4295, 0.7989], ["H", "2i", 0.4749, 0.5024, 0.6687], ["H", "2i", 0.4879, 0.3656, 0.1842], ["Pd", "1a", 0, 0, 0], ["C", "2i", 0.0207, 0.2454, 0.6477], ["C", "2i", 0.0447, 0.7887, 0.2348], ["C", "2i", 0.0923, 0.8583, 0.4763], ["C", "2i", 0.0948, 0.2597, 0.9959], ["C", "2i", 0.1719, 0.5118, 0.9248], ["C", "2i", 0.2154, 0.9211, 0.2377], ["C", "2i", 0.2371, 0.5177, 0.3403], ["C", "2i", 0.2593, 0.5634, 0.0518], ["C", "2i", 0.2646, 0.9947, 0.482], ["C", "2i", 0.2771, 0.4048, 0.2257], ["C", "2i", 0.3193, 0.0258, 0.3594], ["C", "2i", 0.4729, 0.4649, 0.2365], ["I", "2i", 0.2474, 0.9889, 0.867]]}}, "measured": ["Measured at 173 K: a = 8.657 Å, b = 8.707 Å, c = 10.322 Å, α = 102.88°, β = 92.34° and γ = 118.38° (Xu et al., Organometallics, 2010; COD 4066977). The relaxed volume is 4.7% smaller. In the measured cell, the relaxed fractional coordinates put every atom but H within 0.17 Å of its measured place, and every H within 0.44 Å. A measured place of H is often rough, above all where it was found with X-rays, which hardly see H and put it too near the atom that it is bonded to."], "notes_on_the_results": {"notes": ["DFT reaches this structure both by itself and after a learned potential has taken the relaxation's first steps. No distortion of lower symmetry was looked for, except any that an order of spins or orbitals brings, so the crystal may be unstable against one.", "The strongest bonds, judged by their lengths, form separate PdC₂₄N₄H₂₈I₂ groups, and the shortest contact between those is H–H at 2.38 Å. Between atoms other than H it is C–C at 3.29 Å.", "The formation energy is relative to N₂ molecules, H₂ molecules, fcc Pd (ferromagnetic in r²SCAN+rVV10, unlike the real metal; the moments lower that metal by about 10 meV per Pd atom), graphite and solid I₂.", "No moments survive from a start with parallel spins.", "The band gap is indirect, from the zone-boundary point k = (0.5, −0.5, 0) to the zone-boundary point k = (0, 0.5, −0.5). The least direct gap lies at the zone-boundary point k = (0.5, 0, −0.5). Here k is in the reciprocal axes of the conventional cell."]}, "run_times": {"relaxation_and_ground_state": ["The learned potential PET-MAD, first guess at the structure, which DFT may not use (59 atoms): 27 s on 4 vCPUs (Intel Xeon).", "r²SCAN+rVV10 single point, 3 runs (59 atoms): from 8 s (12 k-points) to 29 s (18 k-points, spin-polarised) on 16 vCPUs (Intel Xeon), summing to 58 s.", "r²SCAN+rVV10 relaxation, 5 runs (59 atoms): from 14 s (12 k-points, 11 steps) to 80 s (18 k-points, 13 steps) on 16 vCPUs, summing to 2.6 min.", "r²SCAN+rVV10 single point with band energies, 3 runs (59 atoms, 18 k-points): from 9 s (bands at 30 k-points) to 99 s (bands at 74 k-points) on 16 vCPUs, summing to 2.8 min.", "r²SCAN+rVV10+SOC single point with band energies, 2 runs (59 atoms, 12 k-points): 32 s (with a search for the band edges over many further k-points) and 38 s (bands at 12 k-points) on 16 vCPUs (Intel Xeon).", "Together these used 2.1 vCPU-hours."]}}